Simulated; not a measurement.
{"formula": "KGdBeSe3", "space_group": "Cmcm", "property": "effective masses", "method": {"name": "r²SCAN+rVV10 without spin–orbit coupling or phonons, as the bare bands' conductivity masses, averaged over each edge's carriers at 300 K", "program": "The DFT code and BoltzTraP2 26.3.1", "known_error": "We have no test on magnets, whose masses depend strongly on the functional."}, "notes": ["A carrier's mass is the harmonic mean over directions.", "The distance to the next band is the least at one k-point, among the states within 0.1 eV of the edge.", "Spin–orbit coupling on its heavy atoms can change the masses markedly.", "The moments are held in their order, which a real crystal may have lost at 300 K. Another order, even of nearly the same energy, can halve or double a heavy mass.", "The remaining notes are on the crystal's structure and ground state.", "The gap in r²SCAN+rVV10 is typically 20 to 30% too narrow, by our tests.", "r²SCAN+rVV10 can choose the wrong magnetic order, or give one to a crystal that really has none."], "values": {"electron_mass_mₑ": 0.84, "electron_masses_by_direction_mₑ": {"along a": 0.55, "along b": 1.0, "along c": 1.3}, "electron_density_of_states_mass_mₑ": 0.82, "effective_density_of_conduction_states_at_300_K_per_cm3": 1.9e+19, "distance_to_the_next_conduction_band_of_its_spin_eV": 0.11, "hole_mass_mₑ": 0.77, "hole_masses_by_direction_mₑ": {"along a": 0.28, "along b": 3.2, "along c": 18}, "hole_density_of_states_mass_mₑ": 2.0, "effective_density_of_valence_states_at_300_K_per_cm3": 6.9e+19, "distance_to_the_next_valence_band_of_its_spin_eV": 0.0}, "structure": {"cell": {"a": 4.033, "b": 14.273, "c": 10.896}, "sites": [["K", "4c", 0, 0.2587, 0.25], ["Gd", "4a", 0, 0, 0], ["Be", "4c", 0, 0.542, 0.25], ["Se", "4c", 0, 0.9426, 0.25], ["Se", "8f", 0, 0.3723, 0.5799]], "relaxed_in": "r²SCAN+rVV10", "starting_structure": "a calculated one from the Open Quantum Materials Database"}, "ground_state": {"method": "r²SCAN+rVV10", "program": "dft", "energy_above_hull_meV_per_atom": 62, "magnetic_order": "antiferromagnetic"}, "notes_on_the_results": {"notes": ["The magnetic cell is twice as large as the crystal's primitive cell. That folds the bands, so the next band can be the same one, brought from another wavevector."]}, "run_times": {"this_property": ["r²SCAN+rVV10 single point with band energies, 6 runs (24 atoms, 72 k-points, spin-polarised): from 47 s (bands at 32 k-points) to 4.0 min (bands at 320 k-points) on 16 vCPUs (Intel Xeon), summing to 17 min.", "BoltzTraP2, band interpolation and Boltzmann transport (24 atoms, 38 bands, 699 irreducible k-points): 25 s on 4 vCPUs (AMD EPYC).", "Together these used 4.6 vCPU-hours."]}}